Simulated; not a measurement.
{"fragment": "IrCl3", "formula": "IrCl3", "covered_by": "O*, 10 in the cell, or 9.7 a nm²", "face": "Ir(111)", "about": "Part of a network of reactions for the thermal atomic layer deposition of Ir on itself. The slab was cut from the crystal at rev-vdW-DF2's lattice (a = 3.859 Å), and is 11.1 Å thick, with its lowest 67% of atoms held. In rev-vdW-DF2's tests of this slab with Cl, CO and an adatom, a finer k-mesh than the energies' moved an energy of adsorption by up to 0.02 eV (1.0%), a wider cell (where the site was the same) by 0.05 eV (2.3%), and more held layers by 0.06 eV (2.9%), where the percentages are of those energies' mean size.", "method": "Plane-wave PAW DFT in our DFT code. rev-vdW-DF2 made the structures and vibrations, from starts that learned potentials proposed, and r²SCAN+rVV10, optB88-vdW and RPBE are single points on those structures. optB88-vdW is close kin to rev-vdW-DF2, so their agreement shows little. RPBE has no dispersion, so it binds large fragments too weakly, to the slab and to each other. A star marks what is adsorbed. Energies are electronic, with no zero-point energy unless they say so. PET-MAD ran with D3 dispersion. The slab is Ir96, with its lowest 64 atoms held, in a cell of 1.03 nm² by 30 Å, with a dipole correction. Its k-mesh is 2×2 shifted for structures and 3×3 shifted for energies, which are extrapolated from a Gaussian smearing of 0.2 eV. Each energy had a search for lower electronic states. rev-vdW-DF2's also tested for a magnet, and the other methods have spin only where it found one. In a bond or a structure the slab's atoms are marked (s) and the layer's (l), and z is from the slab's highest atom under the layer alone. Atoms count as bonded within 1.22 times the sum of their covalent radii plus 0.1 Å, and hollows of different stacking aren't told apart. Wavenumbers are with the slab held still, so by the reduced mass the stretch of a bond to one of its atoms is too low, by up to about half where that atom is much the lighter. The layer is held still too, so the stretch of a heavy atom's bond to one of its light atoms can be several times too low. The layer's copies are spectators, and whatever the equation names is added to them. Every structure has that same count, which stay whole on the slab but are arranged anew, and its energy is taken against the layer alone, as its own search arranged it, which needn't be the lowest way. What is added can squeeze the spectators into the rest of a small cell, which can cost more than on a wide face at this coverage. Only a metal atom that is added, bare or in a complex, may bond to spectators, and not if one of its ligands is their like. Any other bond to one counts as another species, and so as another step. Whether such a layer would form, or last at a process's temperature, isn't tested here.", "the_layer_alone_in_rev-vdW-DF2": {"copies_by_their_bonds": {"O to 3 Ir": 10}}, "known_errors": ["Against 9 binding energies of H, O and small molecules on Ru, Rh and Ir, derived from measurements, the mean absolute error was 0.33 eV (29% of the mean size) in rev-vdW-DF2, 0.49 (43%) in r²SCAN+rVV10, 0.33 (29%) in optB88-vdW and 0.29 (25%) in RPBE. In rev-vdW-DF2, all of them were too strong. RPBE's error is mostly that of NH₃ and two alkanes, which it binds too weakly or not at all. In rev-vdW-DF2, 7 differences between them of over 0.2 eV (0.61 on average) were 25% off, and 100% had the right sign. So rev-vdW-DF2 missed our pass mark (0.2 eV and 25%, with differences under 50% off and 85% right in sign). Trends between faces are barely tested. No measured case had a halogen, a precursor or a large ligand, or was on Mo or a compound.", "In all 26 whole reactions that were checked against tabulated enthalpies (of metal halides, carbonyls and RuO₄), all four methods put the way from the gaseous precursor to the film too far uphill, by a mean 1.6 to 1.9 eV a molecule (47% to 57% of the mean size). Their spread doesn't show this error, and how it's shared among the steps is unknown.", "That check is of clean faces. Among spectators only two values were checked, water's binding among O on Ru and CO's barrier to burning among O on Rh (with 0.44 of a layer, against the measured 0.5), and the mean absolute error was 0.18 eV (20% of the mean size) in rev-vdW-DF2, 0.33 (37%) in r²SCAN+rVV10, 0.18 (21%) in optB88-vdW and 0.27 (30%) in RPBE. These are too few for a pass.", "A lower arrangement may exist. A fragment that is no step's reactant has seldom had such a start.", "Of 161 random states and tops on covered faces, a search twice as long from another seed found one lower by over 0.1 eV for 29 (18%), by 1.12 eV at most, and only a higher one for 25. It found one for 1 of the 2 that had none.", "In 14 random cases with no spin in the narrower cells, VASP's r²SCAN+rVV10 gave the saddles' heights over their two ends within 0.008 eV of this program's on average (1.0% of their mean size), and 0.04 eV at worst."], "search": "The learned potential PET-MAD relaxed 56 starts, and then 32 changes to the lowest. The starts brought the free molecule down onto the layer or into a hole in it, or took its poses from the clean face, so a lower form may lie behind a barrier. Another learned potential relaxed the lowest again. DFT relaxed 6 of the proposed structures.", "reaction": "IrCl3(g) → IrCl3*", "its_energy_eV": {"covered": {"rev-vdW-DF2": -2.75, "r²SCAN+rVV10": -3.1, "optB88-vdW": -2.64, "RPBE": -0.85, "range": "2.25 eV, 96% of their mean size (0.46 eV without RPBE)", "signs": "agree"}, "clean": {"rev-vdW-DF2": -4.65, "r²SCAN+rVV10": -4.99, "optB88-vdW": -4.57, "RPBE": -3.06}}, "rise_from_the_clean_face_eV": {"rev-vdW-DF2": 1.9, "r²SCAN+rVV10": 1.89, "optB88-vdW": 1.93, "RPBE": 2.2, "range": "0.31 eV, 16% of their mean size (0.04 eV without RPBE)", "signs": "agree"}, "entrance": "PET-MAD pressed the molecule through the layer onto the slab and lifted it off in several ways, and DFT relaxed only the highest point of the lowest one or two, with the height of its centre held and springs that keep its bonds from stretching far, which can raise it. A point whose layer then moved by over 0.8 Å is passed over, so the easiest way in may be lower. It lay 2.5 Å from the slab, and at -0.37 eV against the free molecule in rev-vdW-DF2. So no clear barrier over the gas was seen, but the potential may hide one further in.", "in_rev-vdW-DF2": {"bonded": "Ir to 2 Ir; Cl to 1 Ir (×2)", "bonded_on_the_clean_face": "Ir to 2 Ir; Cl to 1 Ir (×2)", "bonds_to_the_slab_Å": {"Ir1–Ir(s)": [2.61, 2.61], "Cl2–Ir(s)": [2.38], "Cl3–Ir(s)": [2.39]}, "own_bonds_Å": {"Ir1–Cl2": 2.31, "Ir1–Cl3": 2.31, "Ir1–Cl4": 2.25}, "bader_charge_e": -0.24, "bader_charges_e": {"Ir1": 0.63, "Cl2": -0.27, "Cl3": -0.27, "Cl4": -0.34}, "work_function_eV": {"the_layer_alone": 6.36, "with_it": 6.56}, "wavenumbers_cm-1": "38 53 96 103 107 128 144 252 261 291 296 362", "to_the_nearest_spectators_Å": ["Ir1–O(l) 2.97", "Ir1–O(l) 2.97", "Cl2–O(l) 3.29"], "structure_Å": "Ir1 0.00 0.00 2.28; Cl2 -2.00 1.15 2.30; Cl3 2.00 -1.16 2.29; Cl4 0.05 -0.03 4.53; Ir(s) -0.64 -1.09 0.00; Ir(s) 0.63 1.11 0.00; Ir(s) -2.09 1.21 -0.08; Ir(s) 2.03 -1.17 -0.10; O(l) 0.58 2.72 1.22; O(l) -2.06 -1.86 1.22; O(l) -4.70 2.71 1.26"}, "doubts": ["Some of these results are doubtful; see the notes after them."], "notes_on_the_results": {"doubts": ["On PET-MAD 82 of 112 starts of IrCl3* on the clean face broke up, so it may split as it lands. Its state is only the lowest that stayed whole."]}, "run_times": ["a search for a fragment's layers with the learned potential PET-MAD (114 atoms): 1,346 s on 16 vCPUs (AMD EPYC).", "anneals by molecular dynamics, and relaxations with a learned potential, and not DFT (106 atoms): 139 s on one shared H100.", "relaxations with a learned potential, and not DFT, 2 runs (106 to 110 atoms): 1 s each on one shared H100.", "rev-vdW-DF2 relaxation of a slab in our DFT code, 11 runs (106 to 110 atoms): 68 to 2,923 s each on 16 vCPUs (AMD EPYC, Intel Xeon).", "rev-vdW-DF2 single point on a slab in our DFT code, with a search for lower electronic states, 4 runs (106 to 110 atoms): 38 to 709 s each on 16 vCPUs (AMD EPYC, Intel Xeon).", "a search for a fragment's poses with the learned potential PET-MAD (100 atoms): 907 s on 16 vCPUs (AMD EPYC).", "a search for a fragment's poses among spectators with the learned potential PET-MAD (110 atoms): 1,133 s on 16 vCPUs (Intel Xeon).", "r²SCAN+rVV10 single point on a slab in our DFT code, with a search for lower electronic states, 2 runs (106 to 110 atoms): 569 to 822 s each on 16 vCPUs (Intel Xeon).", "optB88-vdW single point on a slab in our DFT code, with a search for lower electronic states, 2 runs (106 to 110 atoms): 197 to 203 s each on 16 vCPUs (Intel Xeon).", "RPBE single point on a slab in our DFT code, with a search for lower electronic states, 2 runs (106 to 110 atoms): 90 to 174 s each on 16 vCPUs (Intel Xeon).", "rev-vdW-DF2 force constants of an adsorbate by finite differences in our DFT code (110 atoms): 491 s on 16 vCPUs (AMD EPYC).", "rev-vdW-DF2 relaxation with a molecule's height held in our DFT code, with the learned potential PET-MAD choosing the steps (110 atoms): 552 s on 16 vCPUs (Intel Xeon).", "rev-vdW-DF2 single point on a slab in our DFT code, with a search for lower electronic states (110 atoms): 348 s on 32 vCPUs (AMD EPYC).", "r²SCAN+rVV10 single point on a slab in our DFT code, with a search for lower electronic states (110 atoms): 1,094 s on 32 vCPUs (AMD EPYC).", "optB88-vdW single point on a slab in our DFT code, with a search for lower electronic states (110 atoms): 316 s on 32 vCPUs (AMD EPYC).", "RPBE single point on a slab in our DFT code, with a search for lower electronic states (110 atoms): 610 s on 32 vCPUs (Intel Xeon)."]}